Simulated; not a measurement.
{"formula": "Co2PdPt2", "space_group": "C2/m", "property": "magnetic ground state among collinear orders", "method": {"name": "r²SCAN", "program": "dft", "known_error": "On metals of V to Ni other than oxides and halides in our tests, it told rightly whether a magnet has a net moment or is an antiferromagnet in 82 of 96, made strong magnets' net moments 14% too large on average, and gave moments to 13 of 22 that have no magnetic order. Its competing phases and elements may have used any of our builds. Put on one zero, their energies agreed within 0.13 meV per atom in nine of ten, but about one magnetic run in fifty ended in another state."}, "notes": ["The moments are spins alone, and a site's is that within a sphere whose radius is about 0.4 of its atom's shortest bond.", "The values with spin–orbit coupling rest on a further run, with no atom moved and the spins started along c. All the others leave it out.", "Moments that are too large can reverse the polarisation's sign, as they do in iron.", "r²SCAN puts the magnetic metals Cr, Fe and Co too low in energy beside many of their compounds, so one that has been made can seem unstable, most of all where that element is among its competing phases.", "In our tests r²SCAN made most magnetic metals' net moments too large, a few by over half. A weak moment can be several times too large, and even a large one may not be real."], "caution": "Some of these results are doubtful; see the notes after them.", "values": {"magnetic_order": "ferromagnetic", "kind_of_order_is_decided_in_this_method": true, "net_moment_μB_per_formula_unit": 5.23, "magnetisation_T": 0.88, "site_moments_μB": {"Co": 2.22, "Pd": 0.27, "Pt": 0.4}, "spin_polarisation_at_fermi_level_percent": -62, "with_spin_orbit": {"sizes_of_spin_moments_μB": {"Co": 2.21, "Pd": 0.27, "Pt": 0.39}, "net_spin_moment_μB_per_formula_unit": 5.2}, "without_it_on_the_same_k_points": {"sizes_of_spin_moments_μB": {"Co": 2.22, "Pd": 0.29, "Pt": 0.41}, "net_spin_moment_μB_per_formula_unit": 5.27}, "list_of_orders": [{"order": "parallel spins", "energy_meV_per_magnetic_atom": 0}, {"order": "spins opposed in none of the Co–Co pairs at 2.58 Å, none at 2.76 Å, all at 3.80 Å and all at 5.41 Å", "energy_meV_per_magnetic_atom": 83}, {"order": "spins opposed in none of the Co–Co pairs at 2.58 Å, half at 2.76 Å, none at 3.80 Å and all at 5.41 Å", "energy_meV_per_magnetic_atom": 119}, {"order": "spins opposed in none of the Co–Co pairs at 2.58 Å, half at 2.76 Å, none at 3.80 Å and none at 5.41 Å", "energy_meV_per_magnetic_atom": 138}, {"order": "spins opposed in all of the Co–Co pairs at 2.58 Å, none at 2.76 Å, none at 3.80 Å and none at 5.41 Å", "energy_meV_per_magnetic_atom": 157}]}, "structure": {"cell": {"a": 8.491, "b": 3.885, "c": 5.957, "beta": 135.42}, "sites": [["Co", "4i", 0.4064, 0, 0.21], ["Pd", "2a", 0, 0, 0], ["Pt", "4i", 0.2019, 0, 0.6143]], "relaxed_in": "r²SCAN", "starting_structure": "a calculated one from the Alexandria database"}, "ground_state": {"method": "r²SCAN", "program": "dft", "energy_above_hull_meV_per_atom": 51}, "notes_on_the_results": {"notes": ["By their coarse meshes of k-points, the list's energies can be several meV off.", "The polarisation is averaged over about 0.1 eV, and is negative since it favours the minority spin.", "This is the lowest state found from 15 collinear starts. The list's distances and energies, per Co, are from rougher runs with fewer k-points, on the structure relaxed from parallel spins. With the two compared states relaxed and with the full k-points, the best other state lies 81 meV per Co higher. The list leaves out further states, from +141 up."]}}